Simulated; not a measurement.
{"series": "On ZnF₂(101), one Zn atom takes one acac after another", "what_changes": "their number", "about": "These values are gathered from the members' own records, and the series may have further members that aren't given here. A pair of members is compared in the methods that have both. The methods disagree on it if two put it in opposite orders, each by more than any stated margin, and it's otherwise too close to tell if one is within that margin. Signs are counted likewise. A percentage is null where the mean size is within the margin. Agreement between methods doesn't show that they're right.", "quantities": [{"quantity": "the energy to take up the last ligand from its acid, in eV", "methods_and_checks": ["A model of a step in thermal atomic layer etching. Materials and reagents are varied systematically, so this pair needn't be a known or workable etch. Each value is the energy of its equation's right side less the left, so a large positive one is a very unfavourable step. What isn't in square brackets is a gas. Each gas is the one written molecule, though some would condense or form dimers, as those of Al and Ga do strongly. Plane-wave PAW DFT, with no zero-point terms. Learned potentials proposed the structures, r²SCAN+rVV10 converged them, and any other method is a single point on those. RPBE has no dispersion term, so can put a state that dispersion binds, as it does a large adsorbed molecule, far too high. This sort missed our check against the temperatures at which chlorosilanes and TiCl₄ begin to etch fluoride powders, which tests only an order. Over 17 cases, the energy of an atom's whole removal from one flat face in r²SCAN+rVV10 put 28 of 38 like pairs (74%) in the measured order, where the mark was 75% and chance gives 50%. Those cases rest on seven slabs, and no other ligand or sort of surface was tested. With two or more ligands on the atom, one search alone can miss a far lower form. "], "members": [{"member": "1", "note": "[surface] + Hacac → [Zn with 1 acac] + HF. acac is acetylacetonate.", "r²SCAN+rVV10": -0.51, "HSE06-D3(BJ)": -0.48, "rev-vdW-DF2": -0.38, "RPBE": 0.29, "ωB97M-V": -0.51}, {"member": "2", "note": "[Zn with 1 acac] + Hacac → [Zn with 2 acac] + HF. acac is acetylacetonate. By a learned potential, the surface with 2 acac on its Zn atom and 2 F fewer is metastable by about 0.4 eV.", "r²SCAN+rVV10": -0.22, "HSE06-D3(BJ)": -0.14, "rev-vdW-DF2": -0.08, "RPBE": 1.06, "ωB97M-V": -0.29}], "agreement": {"margin": 0.03, "all methods but RPBE": {"on_each_member's_sign": {"agree": 2, "disagree": 0}, "on_each_pair's_order": {"agree": 1, "disagree": 0}}, "all methods": {"on_each_member's_sign": {"agree": 0, "disagree": 2}, "on_each_pair's_order": {"agree": 1, "disagree": 0}}, "HSE06-D3(BJ) against r²SCAN+rVV10": {"on_each_member's_sign": {"agree": 2, "disagree": 0}, "on_each_pair's_order": {"agree": 1, "disagree": 0}, "mean_difference": 0.055, "mean_absolute_difference_as_percent_of_the_mean_size": 15.1, "mean_absolute_difference_in_changes_between_members_as_percent_of_their_mean_size": 17.2}, "rev-vdW-DF2 against r²SCAN+rVV10": {"on_each_member's_sign": {"agree": 2, "disagree": 0}, "on_each_pair's_order": {"agree": 1, "disagree": 0}, "mean_difference": 0.135, "mean_absolute_difference_as_percent_of_the_mean_size": 37.0, "mean_absolute_difference_in_changes_between_members_as_percent_of_their_mean_size": 3.4}, "ωB97M-V against r²SCAN+rVV10": {"on_each_member's_sign": {"agree": 2, "disagree": 0}, "on_each_pair's_order": {"agree": 1, "disagree": 0}, "mean_difference": -0.035, "mean_absolute_difference_as_percent_of_the_mean_size": 9.6, "mean_absolute_difference_in_changes_between_members_as_percent_of_their_mean_size": 24.1}, "RPBE against r²SCAN+rVV10": {"on_each_member's_sign": {"agree": 0, "disagree": 2}, "on_each_pair's_order": {"agree": 1, "disagree": 0}, "mean_difference": 1.04, "mean_absolute_difference_as_percent_of_the_mean_size": 284.9, "mean_absolute_difference_in_changes_between_members_as_percent_of_their_mean_size": 165.5}}}, {"quantity": "the energy for the atom to leave with its ligands, in eV", "methods_and_checks": ["A model of a step in thermal atomic layer etching. Materials and reagents are varied systematically, so this pair needn't be a known or workable etch. Each value is the energy of its equation's right side less the left, so a large positive one is a very unfavourable step. What isn't in square brackets is a gas. Each gas is the one written molecule, though some would condense or form dimers, as those of Al and Ga do strongly. Plane-wave PAW DFT, with no zero-point terms. Learned potentials proposed the structures, r²SCAN+rVV10 converged them, and any other method is a single point on those. RPBE has no dispersion term, so can put a state that dispersion binds, as it does a large adsorbed molecule, far too high. This sort missed our check against the temperatures at which chlorosilanes and TiCl₄ begin to etch fluoride powders, which tests only an order. Over 17 cases, the energy of an atom's whole removal from one flat face in r²SCAN+rVV10 put 28 of 38 like pairs (74%) in the measured order, where the mark was 75% and chance gives 50%. Those cases rest on seven slabs, and no other ligand or sort of surface was tested. With two or more ligands on the atom, one search alone can miss a far lower form. "], "members": [{"member": "1", "note": "[Zn with 1 acac] → [vacancy] + ZnF(acac).", "r²SCAN+rVV10": 3.69, "HSE06-D3(BJ)": 3.41, "rev-vdW-DF2": 2.99, "RPBE": 1.5, "ωB97M-V": 3.53}, {"member": "2", "note": "[Zn with 2 acac] → [vacancy] + Zn(acac)₂. By a learned potential, the surface with 2 acac on its Zn atom and 2 F fewer is metastable by about 0.4 eV.", "r²SCAN+rVV10": 3.35, "HSE06-D3(BJ)": 3.01, "rev-vdW-DF2": 2.67, "RPBE": 0.18, "ωB97M-V": 3.25}], "agreement": {"margin": 0.03, "all methods but RPBE": {"on_each_member's_sign": {"agree": 2, "disagree": 0}, "on_each_pair's_order": {"agree": 1, "disagree": 0}}, "all methods": {"on_each_member's_sign": {"agree": 2, "disagree": 0}, "on_each_pair's_order": {"agree": 1, "disagree": 0}}, "HSE06-D3(BJ) against r²SCAN+rVV10": {"on_each_member's_sign": {"agree": 2, "disagree": 0}, "on_each_pair's_order": {"agree": 1, "disagree": 0}, "mean_difference": -0.31, "mean_absolute_difference_as_percent_of_the_mean_size": 8.8, "mean_absolute_difference_in_changes_between_members_as_percent_of_their_mean_size": 17.6}, "rev-vdW-DF2 against r²SCAN+rVV10": {"on_each_member's_sign": {"agree": 2, "disagree": 0}, "on_each_pair's_order": {"agree": 1, "disagree": 0}, "mean_difference": -0.69, "mean_absolute_difference_as_percent_of_the_mean_size": 19.6, "mean_absolute_difference_in_changes_between_members_as_percent_of_their_mean_size": 5.9}, "ωB97M-V against r²SCAN+rVV10": {"on_each_member's_sign": {"agree": 2, "disagree": 0}, "on_each_pair's_order": {"agree": 1, "disagree": 0}, "mean_difference": -0.13, "mean_absolute_difference_as_percent_of_the_mean_size": 3.7, "mean_absolute_difference_in_changes_between_members_as_percent_of_their_mean_size": 17.6}, "RPBE against r²SCAN+rVV10": {"on_each_member's_sign": {"agree": 2, "disagree": 0}, "on_each_pair's_order": {"agree": 1, "disagree": 0}, "mean_difference": -2.68, "mean_absolute_difference_as_percent_of_the_mean_size": 76.1, "mean_absolute_difference_in_changes_between_members_as_percent_of_their_mean_size": 288.2}}}, {"quantity": "the energy of the whole removal from this site, in eV", "methods_and_checks": ["A model of a step in thermal atomic layer etching. Materials and reagents are varied systematically, so this pair needn't be a known or workable etch. Each value is the energy of its equation's right side less the left, so a large positive one is a very unfavourable step. What isn't in square brackets is a gas. Each gas is the one written molecule, though some would condense or form dimers, as those of Al and Ga do strongly. Plane-wave PAW DFT, with no zero-point terms. Learned potentials proposed the structures, r²SCAN+rVV10 converged them, and any other method is a single point on those. RPBE has no dispersion term, so can put a state that dispersion binds, as it does a large adsorbed molecule, far too high. This sort missed our check against the temperatures at which chlorosilanes and TiCl₄ begin to etch fluoride powders, which tests only an order. Over 17 cases, the energy of an atom's whole removal from one flat face in r²SCAN+rVV10 put 28 of 38 like pairs (74%) in the measured order, where the mark was 75% and chance gives 50%. Those cases rest on seven slabs, and no other ligand or sort of surface was tested. With two or more ligands on the atom, one search alone can miss a far lower form. "], "members": [{"member": "1", "note": "[surface] + Hacac → [vacancy] + ZnF(acac) + HF.", "r²SCAN+rVV10": 3.18, "HSE06-D3(BJ)": 2.93, "rev-vdW-DF2": 2.61, "RPBE": 1.79, "ωB97M-V": 3.02}, {"member": "2", "note": "[surface] + 2 Hacac → [vacancy] + Zn(acac)₂ + 2 HF.", "r²SCAN+rVV10": 2.62, "HSE06-D3(BJ)": 2.39, "rev-vdW-DF2": 2.2, "RPBE": 1.53, "ωB97M-V": 2.44}], "agreement": {"margin": 0.03, "all methods but RPBE": {"on_each_member's_sign": {"agree": 2, "disagree": 0}, "on_each_pair's_order": {"agree": 1, "disagree": 0}}, "all methods": {"on_each_member's_sign": {"agree": 2, "disagree": 0}, "on_each_pair's_order": {"agree": 1, "disagree": 0}}, "HSE06-D3(BJ) against r²SCAN+rVV10": {"on_each_member's_sign": {"agree": 2, "disagree": 0}, "on_each_pair's_order": {"agree": 1, "disagree": 0}, "mean_difference": -0.24, "mean_absolute_difference_as_percent_of_the_mean_size": 8.3, "mean_absolute_difference_in_changes_between_members_as_percent_of_their_mean_size": 3.6}, "rev-vdW-DF2 against r²SCAN+rVV10": {"on_each_member's_sign": {"agree": 2, "disagree": 0}, "on_each_pair's_order": {"agree": 1, "disagree": 0}, "mean_difference": -0.495, "mean_absolute_difference_as_percent_of_the_mean_size": 17.1, "mean_absolute_difference_in_changes_between_members_as_percent_of_their_mean_size": 26.8}, "ωB97M-V against r²SCAN+rVV10": {"on_each_member's_sign": {"agree": 2, "disagree": 0}, "on_each_pair's_order": {"agree": 1, "disagree": 0}, "mean_difference": -0.17, "mean_absolute_difference_as_percent_of_the_mean_size": 5.9, "mean_absolute_difference_in_changes_between_members_as_percent_of_their_mean_size": 3.6}, "RPBE against r²SCAN+rVV10": {"on_each_member's_sign": {"agree": 2, "disagree": 0}, "on_each_pair's_order": {"agree": 1, "disagree": 0}, "mean_difference": -1.24, "mean_absolute_difference_as_percent_of_the_mean_size": 42.8, "mean_absolute_difference_in_changes_between_members_as_percent_of_their_mean_size": 53.6}}}, {"quantity": "the energy of the whole removal from the bulk crystal, in eV", "methods_and_checks": ["A model of a step in thermal atomic layer etching. Materials and reagents are varied systematically, so this pair needn't be a known or workable etch. Each value is the energy of its equation's right side less the left, so a large positive one is a very unfavourable step. What isn't in square brackets is a gas. Each gas is the one written molecule, though some would condense or form dimers, as those of Al and Ga do strongly. Plane-wave PAW DFT, with no zero-point terms. Learned potentials proposed the structures, r²SCAN+rVV10 converged them, and any other method is a single point on those. RPBE has no dispersion term, so can put a state that dispersion binds, as it does a large adsorbed molecule, far too high. This sort missed our check against the temperatures at which chlorosilanes and TiCl₄ begin to etch fluoride powders, which tests only an order. Over 17 cases, the energy of an atom's whole removal from one flat face in r²SCAN+rVV10 put 28 of 38 like pairs (74%) in the measured order, where the mark was 75% and chance gives 50%. Those cases rest on seven slabs, and no other ligand or sort of surface was tested. With two or more ligands on the atom, one search alone can miss a far lower form. "], "members": [{"member": "1", "note": "[Zn's share of the crystal] + Hacac → ZnF(acac) + HF.", "r²SCAN+rVV10": 2.31, "HSE06-D3(BJ)": 2.02, "rev-vdW-DF2": 1.78, "RPBE": 1.0, "ωB97M-V": 2.14}, {"member": "2", "note": "[Zn's share of the crystal] + 2 Hacac → Zn(acac)₂ + 2 HF.", "r²SCAN+rVV10": 1.75, "HSE06-D3(BJ)": 1.48, "rev-vdW-DF2": 1.38, "RPBE": 0.75, "ωB97M-V": 1.56}], "agreement": {"margin": 0.03, "all methods but RPBE": {"on_each_member's_sign": {"agree": 2, "disagree": 0}, "on_each_pair's_order": {"agree": 1, "disagree": 0}}, "all methods": {"on_each_member's_sign": {"agree": 2, "disagree": 0}, "on_each_pair's_order": {"agree": 1, "disagree": 0}}, "HSE06-D3(BJ) against r²SCAN+rVV10": {"on_each_member's_sign": {"agree": 2, "disagree": 0}, "on_each_pair's_order": {"agree": 1, "disagree": 0}, "mean_difference": -0.28, "mean_absolute_difference_as_percent_of_the_mean_size": 13.8, "mean_absolute_difference_in_changes_between_members_as_percent_of_their_mean_size": 3.6}, "rev-vdW-DF2 against r²SCAN+rVV10": {"on_each_member's_sign": {"agree": 2, "disagree": 0}, "on_each_pair's_order": {"agree": 1, "disagree": 0}, "mean_difference": -0.45, "mean_absolute_difference_as_percent_of_the_mean_size": 22.2, "mean_absolute_difference_in_changes_between_members_as_percent_of_their_mean_size": 28.6}, "ωB97M-V against r²SCAN+rVV10": {"on_each_member's_sign": {"agree": 2, "disagree": 0}, "on_each_pair's_order": {"agree": 1, "disagree": 0}, "mean_difference": -0.18, "mean_absolute_difference_as_percent_of_the_mean_size": 8.9, "mean_absolute_difference_in_changes_between_members_as_percent_of_their_mean_size": 3.6}, "RPBE against r²SCAN+rVV10": {"on_each_member's_sign": {"agree": 2, "disagree": 0}, "on_each_pair's_order": {"agree": 1, "disagree": 0}, "mean_difference": -1.16, "mean_absolute_difference_as_percent_of_the_mean_size": 56.9, "mean_absolute_difference_in_changes_between_members_as_percent_of_their_mean_size": 55.4}}}, {"quantity": "the energy to take up the last ligand from another reagent, in eV", "methods_and_checks": ["A model of a step in thermal atomic layer etching. Materials and reagents are varied systematically, so this pair needn't be a known or workable etch. Each value is the energy of its equation's right side less the left, so a large positive one is a very unfavourable step. What isn't in square brackets is a gas. Each gas is the one written molecule, though some would condense or form dimers, as those of Al and Ga do strongly. Plane-wave PAW DFT, with no zero-point terms. Learned potentials proposed the structures, r²SCAN+rVV10 converged them, and any other method is a single point on those. RPBE has no dispersion term, so can put a state that dispersion binds, as it does a large adsorbed molecule, far too high. This sort missed our check against the temperatures at which chlorosilanes and TiCl₄ begin to etch fluoride powders, which tests only an order. Over 17 cases, the energy of an atom's whole removal from one flat face in r²SCAN+rVV10 put 28 of 38 like pairs (74%) in the measured order, where the mark was 75% and chance gives 50%. Those cases rest on seven slabs, and no other ligand or sort of surface was tested. With two or more ligands on the atom, one search alone can miss a far lower form. "], "members": [{"member": "1", "note": "[surface] + Sn(acac)₂ → [Zn with 1 acac] + SnF(acac).", "r²SCAN+rVV10": -0.74, "HSE06-D3(BJ)": -0.71, "rev-vdW-DF2": -0.64, "RPBE": -0.28, "ωB97M-V": -0.66}, {"member": "2", "note": "[Zn with 1 acac] + Sn(acac)₂ → [Zn with 2 acac] + SnF(acac). By a learned potential, the surface with 2 acac on its Zn atom and 2 F fewer is metastable by about 0.4 eV.", "r²SCAN+rVV10": -0.45, "HSE06-D3(BJ)": -0.37, "rev-vdW-DF2": -0.35, "RPBE": 0.49, "ωB97M-V": -0.44}], "agreement": {"margin": 0.03, "all methods but RPBE": {"on_each_member's_sign": {"agree": 2, "disagree": 0}, "on_each_pair's_order": {"agree": 1, "disagree": 0}}, "all methods": {"on_each_member's_sign": {"agree": 1, "disagree": 1}, "on_each_pair's_order": {"agree": 1, "disagree": 0}}, "HSE06-D3(BJ) against r²SCAN+rVV10": {"on_each_member's_sign": {"agree": 2, "disagree": 0}, "on_each_pair's_order": {"agree": 1, "disagree": 0}, "mean_difference": 0.055, "mean_absolute_difference_as_percent_of_the_mean_size": 9.2, "mean_absolute_difference_in_changes_between_members_as_percent_of_their_mean_size": 17.2}, "rev-vdW-DF2 against r²SCAN+rVV10": {"on_each_member's_sign": {"agree": 2, "disagree": 0}, "on_each_pair's_order": {"agree": 1, "disagree": 0}, "mean_difference": 0.1, "mean_absolute_difference_as_percent_of_the_mean_size": 16.8, "mean_absolute_difference_in_changes_between_members_as_percent_of_their_mean_size": 0.0}, "ωB97M-V against r²SCAN+rVV10": {"on_each_member's_sign": {"agree": 2, "disagree": 0}, "on_each_pair's_order": {"agree": 1, "disagree": 0}, "mean_difference": 0.045, "mean_absolute_difference_as_percent_of_the_mean_size": 7.6, "mean_absolute_difference_in_changes_between_members_as_percent_of_their_mean_size": 24.1}, "RPBE against r²SCAN+rVV10": {"on_each_member's_sign": {"agree": 1, "disagree": 1}, "on_each_pair's_order": {"agree": 1, "disagree": 0}, "mean_difference": 0.7, "mean_absolute_difference_as_percent_of_the_mean_size": 117.6, "mean_absolute_difference_in_changes_between_members_as_percent_of_their_mean_size": 165.5}}}, {"quantity": "the energy of the whole removal from this site by that reagent, in eV", "methods_and_checks": ["A model of a step in thermal atomic layer etching. Materials and reagents are varied systematically, so this pair needn't be a known or workable etch. Each value is the energy of its equation's right side less the left, so a large positive one is a very unfavourable step. What isn't in square brackets is a gas. Each gas is the one written molecule, though some would condense or form dimers, as those of Al and Ga do strongly. Plane-wave PAW DFT, with no zero-point terms. Learned potentials proposed the structures, r²SCAN+rVV10 converged them, and any other method is a single point on those. RPBE has no dispersion term, so can put a state that dispersion binds, as it does a large adsorbed molecule, far too high. This sort missed our check against the temperatures at which chlorosilanes and TiCl₄ begin to etch fluoride powders, which tests only an order. Over 17 cases, the energy of an atom's whole removal from one flat face in r²SCAN+rVV10 put 28 of 38 like pairs (74%) in the measured order, where the mark was 75% and chance gives 50%. Those cases rest on seven slabs, and no other ligand or sort of surface was tested. With two or more ligands on the atom, one search alone can miss a far lower form. "], "members": [{"member": "1", "note": "[surface] + Sn(acac)₂ → [vacancy] + ZnF(acac) + SnF(acac).", "r²SCAN+rVV10": 2.95, "HSE06-D3(BJ)": 2.7, "rev-vdW-DF2": 2.35, "RPBE": 1.22, "ωB97M-V": 2.87}, {"member": "2", "note": "[surface] + 2 Sn(acac)₂ → [vacancy] + Zn(acac)₂ + 2 SnF(acac).", "r²SCAN+rVV10": 2.16, "HSE06-D3(BJ)": 1.93, "rev-vdW-DF2": 1.68, "RPBE": 0.4, "ωB97M-V": 2.15}], "agreement": {"margin": 0.03, "all methods but RPBE": {"on_each_member's_sign": {"agree": 2, "disagree": 0}, "on_each_pair's_order": {"agree": 1, "disagree": 0}}, "all methods": {"on_each_member's_sign": {"agree": 2, "disagree": 0}, "on_each_pair's_order": {"agree": 1, "disagree": 0}}, "HSE06-D3(BJ) against r²SCAN+rVV10": {"on_each_member's_sign": {"agree": 2, "disagree": 0}, "on_each_pair's_order": {"agree": 1, "disagree": 0}, "mean_difference": -0.24, "mean_absolute_difference_as_percent_of_the_mean_size": 9.4, "mean_absolute_difference_in_changes_between_members_as_percent_of_their_mean_size": 2.5}, "rev-vdW-DF2 against r²SCAN+rVV10": {"on_each_member's_sign": {"agree": 2, "disagree": 0}, "on_each_pair's_order": {"agree": 1, "disagree": 0}, "mean_difference": -0.54, "mean_absolute_difference_as_percent_of_the_mean_size": 21.1, "mean_absolute_difference_in_changes_between_members_as_percent_of_their_mean_size": 15.2}, "ωB97M-V against r²SCAN+rVV10": {"on_each_member's_sign": {"agree": 2, "disagree": 0}, "on_each_pair's_order": {"agree": 1, "disagree": 0}, "mean_difference": -0.045, "mean_absolute_difference_as_percent_of_the_mean_size": 1.8, "mean_absolute_difference_in_changes_between_members_as_percent_of_their_mean_size": 8.9}, "RPBE against r²SCAN+rVV10": {"on_each_member's_sign": {"agree": 2, "disagree": 0}, "on_each_pair's_order": {"agree": 1, "disagree": 0}, "mean_difference": -1.75, "mean_absolute_difference_as_percent_of_the_mean_size": 68.3, "mean_absolute_difference_in_changes_between_members_as_percent_of_their_mean_size": 3.8}}}]}